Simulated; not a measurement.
{"formula": "Rb2Cu2PaSe4", "space_group": "C2/m", "property": "refractive index and optical absorption", "method": {"name": "r²SCAN+rVV10 by independent particles, moved to HSE06's gap, without excitons, local fields, phonons or spin–orbit coupling", "program": "dft", "known_error": "We have no test on magnets, and in our tests on 54 other crystals with direct gaps over 1.2 eV, it missed the refractive index measured below the gap by 3% on average."}, "notes": ["Spin–orbit coupling, which is left out, splits a partly filled f shell, and may change the gap and this spectrum markedly.", "The onsets share the error of HSE06's gap. We have no test on such magnets, and in our tests on four magnetic dioxides of actinides HSE06 missed the measured gap by 0.3 eV on average.", "The remaining notes are on the crystal's structure and ground state.", "Few compounds of Pa have been made, so a missing competing phase is likelier than usual.", "A partly filled 5f shell has several states in r²SCAN, and a calculation can end in one that is up to 0.1 eV per atom above the lowest, with another gap and another ranking of the magnetic orders.", "r²SCAN puts the filled 5f levels of protactinium too high and the empty ones too low, so the real gap may be much wider than r²SCAN's.", "With spin–orbit coupling a gap in r²SCAN+rVV10 is usually too narrow, so it needn't be nearer the real one than the gap without.", "r²SCAN+rVV10 can choose the wrong magnetic order, or give one to a crystal that really has none."], "caution": "Some of these results are doubtful; see the notes after them.", "structure": {"cell": {"a": 14.985, "b": 4.135, "c": 8.034, "beta": 109.11}, "sites": [["Rb", "4i", 0.1376, 0, 0.5619], ["Cu", "4i", 0.3192, 0, 0.0118], ["Pa", "2a", 0, 0, 0], ["Se", "4i", 0.1997, 0, 0.1703], ["Se", "4i", 0.4779, 0, 0.2339]], "relaxed_in": "r²SCAN+rVV10", "starting_structure": "a calculated one from the Alexandria database"}, "values": {"refractive_index_at_long_wavelengths": 2.39, "electronic_permittivity": 5.73, "refractive_index_at_589_nm": 2.57, "refractive_index_at_589_nm_by_polarisation": {"perpendicular to the ab plane": 2.38, "along b": 2.62, "along a": 2.69}, "birefringence_at_long_wavelengths": 0.243, "birefringence_at_589_nm": 0.31, "abbe_number": null, "onset_of_direct_absorption_at_1_per_μm_eV": 2.0, "onset_above_band_gap_eV": 0.32, "onset_of_direct_absorption_at_10_per_μm_eV": 3.48, "direct_absorption_at_589_nm_per_μm": 0.39, "efficiency_of_an_ideal_solar_cell_0.5_μm_thick_by_direct_absorption_percent": 16.1}, "ground_state": {"method": "r²SCAN+rVV10", "program": "dft", "energy_above_hull_meV_per_atom": 0, "magnetic_order": "antiferromagnetic"}, "notes_on_the_results": {"notes": ["Every transition is moved up by 1.06 eV, which makes the least direct gap 1.68 eV, as in HSE06. That is also its band gap.", "The transition across r²SCAN+rVV10's least direct gap is weak: its Kane energy 2|p|²/m is 0.01 eV, as a mean over polarisations. The first transition at that point whose mean Kane energy is 1 eV or more lies 1.36 eV higher.", "Direct absorption that is under 1 per μm, but can still matter in a thick piece, begins at the least direct gap of 1.68 eV.", "Some polarisation reaches 1 per μm at 1.70 eV, and at 2.58 eV all of them do, a spread of 0.88 eV. The first polarisation lies along a and the last at 31° from a, 29° apart. In between, the strongest absorption falls back to 0.58 per μm, at 2.48 eV.", "Up to 9 eV, the mean ε₂, smoothed by 0.1 eV, has peaks of 6.4 at 4.2 eV and 7.0 at 8.1 eV.", "Light of 589 nm lies above the direct gap, so the index there is the real part of a complex one, which we haven't tested and which can change fast with the wavelength. The mean index rises by 0.1927 from 656 to 486 nm, for an Abbe number of 8.2, which doesn't count, since the crystal absorbs at or near those wavelengths.", "Sunlight (AM1.5G) offers 23.0 mA/cm² above the band gap of 1.68 eV, of which a film 500 nm thick on a mirror, with no reflection at its front, absorbs 12.8. With only the radiative loss of a perfect absorber with that gap, a film's efficiency would be 16.1%. That is as uncertain as the absorption near the edge.", "The shift exceeds the gap that it corrects, so the strength of the absorption near the edge is uncertain. Where that absorption is strong, the index is uncertain too, even at long wavelengths. In a magnet one shift for all transitions is crude, and those within an ion's own shell, which colour many such crystals, are missing. With Pa, spin–orbit coupling could lower the edge by anything from almost nothing to about 1.2 eV, and no value from this spectrum is corrected for that. If p, d or f levels of Pa form a band edge, spin–orbit coupling mixes them, which can brighten a weak or forbidden transition, though not one that parity forbids, and can shrink the spread between polarisations. r²SCAN+rVV10 misplaces the f levels of Pa, so the transitions from or to them are unreliable.", "The remaining notes are on the crystal's structure and ground state.", "The ground state's moments on protactinium are the spins alone, without the orbital moments that spin–orbit coupling brings. The real moments on protactinium, and their order, may be quite different, or they may vanish.", "Against the structure on which the magnetic orders were first compared, the lowest one's relaxation strains the crystal by up to 2.4%.", "The ground state's band edges weren't searched for again with spin–orbit coupling, so its gap with that may be too wide."]}, "run_times": {"this_property": ["HSE06 single point with band energies, with its SCF unconverged, 2 runs (18 atoms, 18 k-points, bands at 6 k-points, spin-polarised): 4.8 to 10 min each on 16 vCPUs (Intel Xeon).", "PBEsol+U single point, 2 runs (18 atoms, 8 k-points, spin-polarised): 75 s to 7.8 min each on 4 vCPUs (Intel Xeon).", "PBEsol+U search for the lowest filling of the orbitals (18 atoms, 8 k-points, spin-polarised, light settings): 5.7 min on 4 vCPUs (Intel Xeon).", "HSE06 single point with band energies (18 atoms, 18 k-points, bands at 6 k-points, spin-polarised): 23 min on 16 vCPUs (Intel Xeon).", "r²SCAN+rVV10 single point with independent-particle optics, with its SCF unconverged, 2 runs (18 atoms, 240 k-points, spin-polarised): 15 min (1 k-point for the optics, 52 empty bands) and 16 min (109 empty bands) on 16 vCPUs (Intel Xeon).", "r²SCAN+rVV10 single point with independent-particle optics, 2 runs (18 atoms, 240 k-points, spin-polarised): 36 min (1 k-point for the optics, 52 empty bands) and 1.8 h (109 empty bands, k·p interpolation between the k-points) on 32 vCPUs (Intel Xeon).", "Together these used 95 vCPU-hours."]}}